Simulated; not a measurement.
{"formula": "ZrTiN2", "space_group": "P4/mmm", "property": "core-level binding energy in X-ray photoemission", "of": {"line": "Zr 3d5/2"}, "method": {"name": "HSE06 without the valence electrons' spin–orbit coupling, with a core electron lifted to the Fermi level on one atom in a supercell of 32 atoms, and the valence electrons relaxed (ΔSCF)", "program": "dft", "known_error": "In our tests without moments, this calculation in HSE06 put 15 measured lines of elements past Ti too low by 0.4 to 2.8 eV, so only differences between one element's crystals should be set against measurements."}, "notes": ["The energies are the calculation's own, with no measured line to set their scale. In the supercell, the DFT code's search for a lower state of the electrons was off. Satellites, vibrations and surfaces are left out."], "caution": "The crystal's structure or ground state is in some doubt; see the notes after the results.", "values": {"binding_energy_from_the_fermi_level_eV": 178.62, "counted_from": "the Fermi level"}, "structure": {"cell": {"a": 3.141, "c": 4.427}, "sites": [["Zr", "1a", 0, 0, 0], ["Ti", "1d", 0.5, 0.5, 0.5], ["N", "1b", 0, 0, 0.5], ["N", "1c", 0.5, 0.5, 0]], "relaxed_in": "r²SCAN", "starting_structure": "an ordered model of a disordered alloy, made by putting other elements into a structure from the Materials Project or the Crystallography Open Database and relaxing it with the learned potential PET-OMat"}, "ground_state": {"method": "r²SCAN", "program": "dft", "energy_above_hull_meV_per_atom": 87, "magnetic_order": "none"}, "notes_on_the_results": {"notes": ["The same calculation in plain r²SCAN gives 179.98 eV. Part of that difference is the core's own, and alike in all of the element's crystals.", "The remaining notes are on the crystal's structure and ground state.", "Another structure of this formula, one from the Materials Project in space group R-3m, lies 27 meV per atom below the crystal."]}, "run_times": {"this_property": ["HSE06 single point (4 atoms, 512 k-points): 19 s on 16 vCPUs (AMD EPYC).", "HSE06 ΔSCF core-level binding energy from a ground state and a spin-polarised core-hole run (32 atoms, 4×4×4 k-mesh): 11 min on 16 vCPUs (AMD EPYC).", "r²SCAN single point (4 atoms, 512 k-points): 5 s on 4 vCPUs (AMD EPYC).", "r²SCAN ΔSCF core-level binding energy from a ground state and a spin-polarised core-hole run (32 atoms, 4×4×4 k-mesh): 31 s on 16 vCPUs (Intel Xeon).", "Together these used 3.1 vCPU-hours."]}}